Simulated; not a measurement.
{"formula": "TiV5Mo4", "space_group": "P4/mmm", "property": "plasma frequency and Fermi velocity", "method": {"name": "r²SCAN", "program": "The DFT code and BoltzTraP2 26.3.1", "known_error": "In our tests on 28 metals, its plasma frequencies missed the measured ones by 13% in the median and were mostly too high, most of all in the magnets Fe and FeSn, at 1.7 and 2.6 times the measured."}, "notes": ["BoltzTraP2 interpolated the bands from 891 irreducible k-points. The sums over the Fermi surface are at 300 K, without spin–orbit coupling. The plasma frequency is Drude's, unscreened. All electrons are taken to have one mean free path λ, which isn't calculated. Correlations that make electrons heavier are left out.", "These are the figures of the magnetic order that is given, and can change much with that order.", "The remaining notes are on the crystal's structure and ground state.", "r²SCAN can give a metal moments that are too large, or that the real one lacks, and can choose the wrong order."], "caution": "The crystal's structure or ground state is in some doubt; see the notes after the results.", "values": {"plasma_frequency_eV": 5.42, "rms_fermi_velocity_1e5_m_per_s": 4.29, "resistivity_times_mean_free_path_1e-16_ohm_m2": 7.89, "lowest_plasma_frequency_eV": 3.75, "highest_plasma_frequency_eV": 6.09, "resistivity_times_mean_free_path_along_best_axis_1e-16_ohm_m2": 6.24, "resistivity_times_mean_free_path_along_worst_axis_1e-16_ohm_m2": 16.7, "spin_polarisation_of_current_percent": 13}, "structure": {"cell": {"a": 3.068, "c": 15.436}, "sites": [["Ti", "1a", 0, 0, 0], ["V", "1d", 0.5, 0.5, 0.5], ["V", "2h", 0.5, 0.5, 0.1088], ["V", "2h", 0.5, 0.5, 0.303], ["Mo", "2g", 0, 0, 0.2023], ["Mo", "2g", 0, 0, 0.4013]], "relaxed_in": "r²SCAN", "starting_structure": "a calculated one from the Alexandria database"}, "ground_state": {"method": "r²SCAN", "program": "dft", "energy_above_hull_meV_per_atom": 33, "magnetic_order": "ferromagnetic", "kind_of_order_is_decided_in_this_method": false}, "notes_on_the_results": {"notes": ["The plasma frequency is 6.09 eV in the ab plane and 3.75 along c, with a root mean square of 5.42.", "The resistivity times λ is 6.24 × 10⁻¹⁶ Ω m² in the ab plane and 16.7 along c, with a harmonic mean of 7.89.", "The mean plasma frequency is 4.07 eV for the majority spin and 3.58 eV for the minority spin, which add in squares. In these sums the two spins have 0.37 and 0.52 states per eV and atom, with root-mean-square velocities of 5.02 and 3.70 × 10⁵ m/s. With one relaxation time, the current's spin polarisation is 13%, in favour of the majority spin.", "The remaining notes are on the crystal's structure and ground state.", "The magnetic order is undecided, since the lowest states are too close to rank with confidence."]}, "run_times": {"this_property": ["r²SCAN single point with band energies, 8 runs (10 atoms, 576 k-points, spin-polarised): from 17 s (bands at 63 k-points) to 46 s (bands at 320 k-points) on 16 vCPUs (AMD EPYC), summing to 3.7 min.", "BoltzTraP2, band interpolation and Boltzmann transport, 4 runs (10 atoms, 30 bands): from 7 s (63 irreducible k-points) to 15 s (891 irreducible k-points) on 4 vCPUs (AMD EPYC), summing to 42 s.", "Together these used 62 vCPU-minutes."]}}